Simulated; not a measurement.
{"property": "migration barrier, by several methods", "host": "ZnS", "host_structure": "zinc-blende", "defect": "interstitial Ta", "charge": 2, "unpaired_electrons": 3, "definition": "The highest point of the lowest path that was found on which the guest can travel without end in at least one direction, counted from the defect's lowest form (a form is a relaxed local minimum), at a fixed charge and spin. As for diffusion in equilibrium, the path needn't pass through that form, though a guest that starts there has to get out of it first. The guest may take a host atom's site while that atom stays beside it (within 3.3 Å for the lowest form, unless the path has a lower one, and about 4.7 Å on the way, or 0.3 Å more in the larger cell). It leaves out the energy to form the defect, and any trapping at others. That path is r²SCAN's, for travel in all three dimensions. A rough first look in r²SCAN tried the charges +4, +3, +2, +1 and 0. This one was taken as the lowest of those over part of the gap. It needn't be the stable one at a given Fermi level.", "in_every_method": "The structures are r²SCAN's, in fixed supercells on the host's r²SCAN lattice, and the other methods' values are at those. A method shares the doubts of those that it builds on. There is no zero-point, thermal or spin–orbit term, and the two functionals have no added dispersion term. The number of unpaired electrons is held. A charged cell has a uniform background, and no correction, which would nearly cancel in a barrier.", "check_against_measurements": "Only the two functionals were set against measurements of anything like this defect. The search can miss a lower form or path, which no later method would mend, and a measured barrier can include trapping or be along a harder direction.", "methods": [{"method": "r²SCAN", "program": "dft", "how": "Plane-wave PAW DFT, on the host's r²SCAN lattice, with the supercell fixed and all atoms free. Forms were relaxed from many starts and joined by climbing-image elastic bands, in r²SCAN at 420 eV, in 64 sites with 2×2×2 k-points. The search then went on from its low forms and hops in 216 sites with one mean-value k-point. In all it took 187 relaxations and 120 bands in r²SCAN. r²SCAN's barrier is from single points on the deciding structures, at 520 eV with 2×2×2 k-points. Those runs were made earlier, and aren't among the times below.", "known_error": "It missed 10 loosely measured barriers of interstitials, most in nitrides, by 0.43 eV on average (at worst 1.15 too low).", "doubts": ["Some of these results are doubtful; see the notes after them."], "barrier_eV": 1.49, "notes_on_the_results": {"doubts": ["If the spin changes on the way, to 1 unpaired electrons, the barrier in r²SCAN could be as low as 1.21 eV. The crossing between the spins wasn't calculated.", "If the spin changes on the way, to 1 unpaired electrons, the barrier in HSE06 could be as low as 1.48 eV. The crossing between the spins wasn't calculated. That was in the earlier runs, in which HSE06 also relaxed the structures."]}}, {"method": "HSE06", "program": "dft", "how": "r²SCAN's value, plus the change from r²SCAN to HSE06 in self-consistent single points, in 64 sites at 520 eV with 2×2×2 k-points.", "known_error": "With its own structures it did about as well as r²SCAN on those.", "barrier_eV": 1.65}, {"method": "RPA+ on r²SCAN's orbitals", "program": "dft", "how": "r²SCAN's value, plus the change from r²SCAN to exact exchange with random-phase correlation and a local short-range correction, evaluated once on r²SCAN's orbitals. That is for the whole cell of 64 sites at 500 eV, without the cores' correlation, at the one k-point (½, ½, 0).", "known_error": "It wasn't checked on this sort of defect, and was no nearer than r²SCAN to other guests' measured barriers. Another k-point moved its change by up to 0.24 eV in a test with a small gap, and by 0.03 or less in four others.", "barrier_eV": 1.69, "each_run_with_its_scf": ["22.4 minutes on 32 vCPUs, with 23 GiB", "23.8 minutes on 32 vCPUs, with 23 GiB"]}, {"method": "RPA+ on HSE06's orbitals", "program": "dft", "how": "HSE06's value, plus the change from HSE06 to exact exchange with random-phase correlation and a local short-range correction, evaluated once on HSE06's orbitals. That is for the whole cell of 64 sites at 500 eV, without the cores' correlation, at the one k-point (½, ½, 0).", "known_error": "It wasn't checked on this sort of defect, and was no nearer than r²SCAN to other guests' measured barriers. Other k-points moved its change by up to 0.05 eV in five hops in Si and Ge.", "barrier_eV": 1.68, "each_run_with_its_scf": ["26.3 minutes on 32 vCPUs, with 34 GiB", "29.2 minutes on 32 vCPUs, with 33 GiB"]}, {"method": "CCSD(T) embedded in RPA+", "program": "dft", "how": "The value in RPA+ on HSE06's orbitals, plus the change when coupled cluster with singles, doubles and perturbative triples replaces it for a region around the defect, in the same cell and at the same k-point. It keeps about 8 to 11 virtual natural orbitals for each occupied one, with an MP2 correction for more. The rest of the crystal stays in RPA+.", "known_error": "It wasn't checked on this sort of defect, and was no nearer than r²SCAN to other guests' measured barriers. A larger region or more virtual orbitals moved it by up to 0.03 eV in five simple closed-shell hops.", "why_null": "It wasn't run, since a region of whole shells, with all the nearest neighbours of the atoms that change, would have over about 33 occupied orbitals, the limit that was set for these machines' memory.", "barrier_eV": null}], "structures": {"about": "r²SCAN's places in the smaller cell, in Å, of the atoms near the change, at the minimum and then at the saddle, where like atoms are paired by nearness. The saddle needn't lie beside the minimum, so the arrows needn't show a single hop, and an atom's periodic image may be nearer to the guest than the place that is shown.", "unit_cell_ang": [[5.389, 0.0, 0.0], [0.0, 5.389, 0.0], [0.0, 0.0, 5.389]], "supercell_ang": [[0.0, -10.778, 0.0], [-10.778, 0.0, 0.0], [0.0, 0.0, -10.778]], "atoms": ["Ta 0.00 0.00 0.00 → 0.84 -0.63 -0.63", "Zn 1.55 -1.53 -1.53 → 3.43 -1.35 -1.34", "S 2.80 -2.80 -2.80 → 2.83 -2.86 -2.85", "S 2.65 0.01 0.01 → 2.97 0.25 0.25", "S 0.00 -2.65 0.00 → -0.03 -2.76 0.07", "S 0.00 0.00 -2.64 → -0.03 0.07 -2.75", "S 5.39 -2.68 0.00 → 5.31 -2.67 -0.05", "S 5.39 0.00 -2.68 → 5.31 -0.05 -2.66", "S -2.65 0.00 0.00 → -2.67 -0.01 0.00", "S 0.00 2.65 0.00 → -0.04 2.73 -0.03", "S 0.00 0.00 2.65 → -0.04 -0.03 2.74", "Zn -1.55 1.53 -1.54 → -1.42 1.41 -1.38", "Zn -1.53 -1.54 1.54 → -1.42 -1.39 1.41", "Zn 1.53 1.55 1.55 → 1.17 1.49 1.49", "Zn 4.08 -4.08 -1.32 → 4.08 -4.22 -1.41", "Zn 4.08 -1.32 -4.08 → 4.08 -1.41 -4.22", "Zn 4.04 -1.37 1.37 → 4.18 -1.39 1.58", "Zn 4.05 1.37 -1.37 → 4.18 1.58 -1.39"]}, "run_times": ["r²SCAN single point, in the DFT code, 2 runs (65 atoms): 42 s each on 16 vCPUs (AMD EPYC).", "HSE06 single point, in the DFT code, 2 runs (65 atoms): 288 to 310 s each on 16 vCPUs (AMD EPYC, Intel Xeon).", "RPA+ single point on r²SCAN's orbitals, in the DFT code, 2 runs (65 atoms): 1,344 to 1,426 s each on 32 vCPUs (AMD EPYC).", "RPA+ single point on HSE06's orbitals, in the DFT code, 2 runs (65 atoms): 1,580 to 1,752 s each on 32 vCPUs (AMD EPYC)."]}